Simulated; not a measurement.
{"formula": "SrFeSn3", "space_group": "I4mm", "property": "magnetocrystalline anisotropy and orbital moments", "method": {"name": "r²SCAN with spin–orbit coupling, in the projected form, by second variation, summed by tetrahedra", "program": "dft", "known_error": "On 20 ferromagnetic metals in our tests, given their measured structures and orders, it had the measured easy direction for 16 and the anisotropy constant within a factor of two for 10, but another order can reverse its sign. r²SCAN has no unique form for spins that can tilt. On 60 random magnets with small cells, in the DFT code but with smearing, older PAW data and coarser k-meshes, the spin–orbit part in its multicollinear form, which we trust less, differed from the projected form's by a median of 21%, and had the other sign for 6. In the projected form, second variation came within 10% of self-consistent runs for 56 of the 58 of those that had both."}, "notes": ["The anisotropy is for 0 K, and includes the dipolar energy. We haven't tested the orbital moments against measurements.", "An element's sites are numbered as they come in the structure.", "The remaining notes are on the crystal's structure and ground state.", "r²SCAN puts the magnetic metals Cr, Fe and Co too low in energy beside many of their compounds, so one that has been made can seem unstable, most of all where that element is among its competing phases. r²SCAN puts grey tin, the reference for Sn, about 0.1 eV per atom too far below white tin, the metal (against the real difference in Mehl et al., arXiv:2010.07168). So a metal's formation energy can be about 0.1 eV too high for each Sn atom, as our fit to measured intermetallics also finds, with a wide scatter. That changes its energy above the hull only where elemental Sn is a competing phase.", "r²SCAN can give a metal moments that are too large, or that the real one lacks, and can choose the wrong order."], "structure": {"cell": {"a": 4.85, "c": 10.99}, "sites": [["Sr", "2a", 0, 0, 0], ["Fe", "2a", 0, 0, 0.3302], ["Sn", "2a", 0, 0, 0.5597], ["Sn", "4b", 0, 0.5, 0.2453]], "relaxed_in": "r²SCAN", "starting_structure": "a calculated one from the Alexandria database"}, "values": {"anisotropy_constant_MJ_per_m3": -0.85, "anisotropy_energy_meV_per_magnetic_atom": -0.68, "easy_plane_at_right_angles_to": "c", "direction_is_clear_of_the_k_point_error": true, "spin_magnetisation_T": 0.18, "orbital_moments_μB": {"spins along c": {"Sr": -0.003, "Fe": 0.093, "Sn1": 0.001}, "spins along a": {"Sr": -0.003, "Fe": 0.095, "Sn1": -0.007}}}, "ground_state": {"method": "r²SCAN", "program": "dft", "energy_above_hull_meV_per_atom": 170, "magnetic_order": "ferromagnetic"}, "notes_on_the_results": {"notes": ["Spin–orbit coupling is added to the collinear state by second variation. In r²SCAN the spin moments within atomic spheres are Sr −0.05, Fe 2.44, Sn1 −0.06, Sn2 −0.04 μB.", "The spins lie in the plane at right angles to c. Along c they cost 0.68 meV per magnetic atom more, so K = −0.85 MJ/m³, to within about 0.08 from the k-points and how they are summed.", "In meV per magnetic atom, the energy along a less that along c is made of −0.76 from spin–orbit coupling in second variation with smearing, +0.08 from removing the smearing and +0.00 from the dipolar fields between the atoms (without a sample's shape). Half the change in each element's spin–orbit energy is Sr −0.04, Fe +0.01, Sn −0.69. That splits what two elements cause together equally between them, and would add up to the first part if second order were exact.", "Orbital moments are means over a site's atoms, projected on orthogonalised (Löwdin) atomic orbitals, in second variation, and positive where parallel to the atom's spin.", "The anisotropy field 2|K|/M would be 11.8 T, but no field, magnetic hardness or energy product is given as a value where μ₀M is under 0.2 T.", "The dipolar part is summed over the spin density of the run without spin–orbit coupling. It leaves out each atom's field on itself, taking an atom to be all the points that lie nearest to it. With touching spheres as the atoms, it would be −0.01 meV per magnetic atom, in place of +0.00.", "In its projected form, r²SCAN sees the spin density only along the direction that is being tested, so a tilt of the spins away from that direction has no exchange field.", "The finest k-mesh has 11,664 points. The directions' energies are summed on it by tetrahedra, which have no smearing but converge more slowly with the k-mesh. The density, the spin and orbital moments and the elements' shares have a Gaussian smearing of 0.1 eV. The PAW data and the cutoff, of 561 eV, are the defaults of the DFT code."]}, "run_times": {"this_property": ["r²SCAN single point (5 atoms, 432 k-points, spin-polarised): 40 s on 4 vCPUs (Intel Xeon).", "NumPy and SciPy, dipolar sum over the spin density: 3 s on 4 vCPUs (Intel Xeon).", "r²SCAN single point with force-theorem magnetic anisotropy, continued from the converged state, 2 runs (5 atoms, 432 k-points, spin-polarised): 2.6 min (3,456-point k-mesh for the non-self-consistent bands) and 5.2 min (11,664-point k-mesh for the non-self-consistent bands) on 4 vCPUs (Intel Xeon).", "Together these used 34 vCPU-minutes."]}}